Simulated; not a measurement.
{"formula": "C12H24MgO2", "space_group": "P-1", "property": "Bader charges", "method": {"name": "r²SCAN+rVV10, with Bader's analysis of the density", "program": "our DFT code", "known_error": "In our tests on over 100 crystals, our DFT code's and VASP's mean charges of an element differed by 0.01 e in the median, and by about 0.3 e at most, in perchlorates, where our DFT code's match a calculation with all the electrons."}, "notes": ["Sites are numbered by element in the order of the structure's list, and are given only where an element's atoms differ by 0.05 e or more.", "A Bader charge is not an oxidation state: in a salt it's usually smaller, and in an alloy it also counts how the atoms share the space.", "Our own script averages the atoms' charges, and gives any maximum of the density on a bond between two like atoms of a non-metal or metalloid to those atoms.", "The remaining notes are on the crystal's structure and ground state.", "The gap in r²SCAN+rVV10 is typically 20 to 30% too narrow, by our tests."], "caution": "The crystal's structure or ground state is in some doubt; see the notes after the results.", "structure": {"cell": {"a": 7.225, "b": 7.734, "c": 11.6, "alpha": 86.19, "beta": 81.33, "gamma": 70.58}, "sites": [["Mg", "2i", 0.2162, 0.1607, 0.2326], ["H", "2i", 0.052, 0.571, 0.1449], ["H", "2i", -0.076, 0.9592, 0.3618], ["H", "2i", 0.0675, 0.3548, 0.6235], ["H", "2i", 0.0623, 0.9235, 0.0776], ["H", "2i", 0.1451, 0.2264, 0.8133], ["H", "2i", 0.137, 0.6109, 0.569], ["H", "2i", 0.136, 0.7007, 0.9055], ["H", "2i", 0.1895, 0.5609, 0.3261], ["H", "2i", 0.1811, 0.1942, 0.4641], ["H", "2i", 0.1737, 0.3251, 0.0128], ["H", "2i", 0.2825, 0.7506, 0.5903], ["H", "2i", 0.2661, 0.8257, 0.8092], ["H", "2i", 0.1581, 0.8535, 0.4112], ["H", "2i", 0.282, 0.7369, 0.0934], ["H", "2i", 0.3619, 0.2895, 0.4062], ["H", "2i", 0.312, -0.0024, 0.9578], ["H", "2i", 0.3921, 0.4189, 0.8553], ["H", "2i", 0.3497, 0.3541, 0.6696], ["H", "2i", 0.3975, 0.3182, 0.0541], ["H", "2i", 0.3883, 1.029, 0.6233], ["H", "2i", 0.4704, 0.1106, 0.8866], ["H", "2i", 0.5268, 0.4576, 0.6101], ["H", "2i", 0.4303, 0.8762, 0.4336], ["H", "2i", 0.537, 0.5577, 0.7982], ["C", "2i", 0.0118, 0.6999, 0.1906], ["C", "2i", 0.052, 0.6728, 0.3174], ["C", "2i", 0.0703, 0.8555, 0.3423], ["C", "2i", 0.1371, 0.8173, 0.1377], ["C", "2i", 0.2239, 0.6425, 0.6286], ["C", "2i", 0.222, 0.7021, 0.8199], ["C", "2i", 0.3144, 0.1696, 0.3986], ["C", "2i", 0.3005, 0.2341, 0.0534], ["C", "2i", 0.4007, 0.5289, 0.7931], ["C", "2i", 0.3881, 0.479, 0.6686], ["C", "2i", 0.4127, 0.07, 0.9746], ["C", "2i", 0.4736, -0.0013, 0.4383], ["O", "2i", 0.0932, 0.7092, 0.7345], ["O", "2i", 0.1719, 0.9066, 0.235]], "relaxed_in": "r²SCAN+rVV10", "starting_structure": "a measured one from the Crystallography Open Database"}, "values": {"mean_charges_e": {"Mg": 1.67, "H": 0.0, "C": 0.06, "O": -1.17}, "charges_of_unlike_sites_e": {"H1": 0.05, "H2": 0.02, "H3": 0.03, "H4": 0.02, "H5": 0.02, "H6": 0.05, "H7": 0.05, "H8": 0.02, "H9": -0.08, "H10": -0.07, "H11": 0.02, "H12": 0.02, "H13": 0.05, "H14": 0.04, "H15": -0.08, "H16": -0.05, "H17": 0.04, "H18": 0.03, "H19": -0.08, "H20": -0.06, "H21": -0.07, "H22": 0.01, "H23": -0.05, "H24": 0.02, "C1": 0.0, "C2": 0.01, "C3": 0.43, "C4": 0.43, "C5": 0.44, "C6": 0.43, "C7": -0.56, "C8": -0.56, "C9": -0.01, "C10": 0.01, "C11": 0.04, "C12": 0.04}, "mean_basin_volumes_Å3": {"Mg": 6.5, "H": 6.6, "C": 9.4, "O": 12.8}}, "ground_state": {"method": "r²SCAN+rVV10", "program": "our DFT code", "energy_above_hull_meV_per_atom": 224, "magnetic_order": "none"}, "notes_on_the_results": {"notes": ["The remaining notes are on the crystal's structure and ground state.", "The crystal's relaxation moved far from the starting structure.", "Its volume ends 8% smaller than in the measured structure from which it began. The calculation leaves out thermal and zero-point expansion."]}, "run_times": {"this_property": ["Our DFT code, r²SCAN+rVV10 single point with Bader charges (78 atoms, 75 k-points): 46 s on 16 vCPUs (AMD EPYC)."]}}